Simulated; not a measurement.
{"step": "AlH2Cl* → AlH2* + Cl*", "face": "Ir(111)", "about": "Part of a network of reactions for the thermal atomic layer deposition of Ir on itself. The slab was cut from the crystal at rev-vdW-DF2's lattice (a = 3.859 Å), and is 11.1 Å thick, with its lowest 67% of atoms held. In rev-vdW-DF2's tests of this slab with Cl, CO and an adatom, a finer k-mesh than the energies' moved an energy of adsorption by up to 0.02 eV (1.0%), a wider cell (where the site was the same) by 0.05 eV (2.3%), and more held layers by 0.06 eV (2.9%), where the percentages are of those energies' mean size.", "method": "Plane-wave PAW DFT in our DFT code. rev-vdW-DF2 made the structures and vibrations, from starts that learned potentials proposed, and r²SCAN+rVV10, optB88-vdW and RPBE are single points on those structures. optB88-vdW is close kin to rev-vdW-DF2, so their agreement shows little, and RPBE has no dispersion, so it binds large fragments too weakly. A star marks what is adsorbed. Each fragment is alone in its cell on a clean face, where a film that grows is crowded and rough. Energies are electronic, with no zero-point energy unless they say so. The slab is Ir96, with its lowest 64 atoms held, in a cell of 1.03 nm² by 27.5 Å, with a dipole correction. Its k-mesh is 2×2 shifted for structures and 3×3 shifted for energies, which are extrapolated from a Gaussian smearing of 0.2 eV. Each energy had a search for lower electronic states. rev-vdW-DF2's also tested for a magnet, and the other methods have spin only where it found one. Wavenumbers are with the slab held still, so by the reduced mass the stretch of a bond to one of its atoms is too low, by up to about half where that atom is much the lighter. Reactants and products are each at their lowest found, and apart, from runs that aren't among those timed here. Free molecules and solids were relaxed in rev-vdW-DF2 too, in cells and meshes of their own, and each method has one cutoff for them and the slab. Atoms count as bonded within 1.22 times the sum of their covalent radii plus 0.1 Å, and hollows of different stacking aren't told apart.", "search": "The learned potential PET-MAD began 18 scans and 40 guesses with the bonds half made, and refined the lowest, which it also tried at 24 other places. Another learned potential climbed from 32 copies of the lowest tops. A second search began from a low pose of AlH2Cl* that DFT had relaxed, and DFT also tried pulling that apart. DFT tried 3 of the lowest paths, and a lower one may exist. Moves between sites and conformers are taken to be faster than the step. One calculator jumped between all these structures, which is the likely cause of any warning on its trajectory's energy.", "known_errors": ["Against 15 barriers of small molecules on Ru, Rh, Ir and NiAl, derived from measurements (three are those of functionals that match molecular beams, one of them RPBE), the mean absolute error was 0.41 eV (46% of the mean size) in rev-vdW-DF2, 0.50 (55%) in r²SCAN+rVV10, 0.35 (39%) in optB88-vdW and 0.16 (18%) in RPBE. On average rev-vdW-DF2 put the 7 from the gas 0.56 eV (77%) too low, the 5 splittings on the surface 0.29 eV (31%) too low and the 3 recombinations 0.28 eV (22%) too high. In rev-vdW-DF2, 29 differences between them of over 0.2 eV (0.87 on average) were 58% off, and 86% had the right sign. So rev-vdW-DF2 missed our pass mark (0.2 eV and 25%, with differences under 50% off and 85% right in sign). RPBE met it. Trends between faces are barely tested. No measured case had a halogen, a precursor or a large ligand, or was on Mo or a silicide.", "In all 26 whole reactions that were checked against tabulated enthalpies (of metal halides, carbonyls and RuO₄), all four methods put the way from the gaseous precursor to the film too far uphill, by a mean 1.6 to 1.9 eV a molecule (47% to 57% of the mean size). Their spread doesn't show this error, and how it's shared among the steps is unknown.", "A random 162 steps were searched again on PET-MAD alone, about three times as hard and from another seed. In rev-vdW-DF2 its top was over 0.1 eV lower (about 14% of a typical barrier) in 24, and that much higher in 11. Only 10 of the lower ones were converged saddles that lead to the products, and those were at most 0.5 eV lower.", "As a test of the program alone, VASP made r²SCAN+rVV10 single points on the same structures for 1099 steps of smaller fragments without spin. Its barriers differed from our DFT code's by a mean 0.004 eV (0.6% of their mean size), and by at most 0.03."], "outcome": "The top is a saddle that was converged on DFT's forces, with a negative curvature along its mode. DFT relaxations from its two sides gave the structures before and after it. Those could stop at 0.05 eV/Å, so either may be a shelf and no true minimum.", "top_above_the_reactants_eV": {"rev-vdW-DF2": 1.32, "r²SCAN+rVV10": 1.48, "optB88-vdW": 1.29, "RPBE": 1.59, "range": "0.30 eV, 21% of their mean size (0.19 eV without RPBE)"}, "top_above_the_free_molecule_eV": {"rev-vdW-DF2": -2.8, "r²SCAN+rVV10": -3.29, "optB88-vdW": -2.68, "RPBE": -1.87, "range": "1.42 eV, 53% of their mean size (0.61 eV without RPBE)", "signs": "agree"}, "reaction_energy_eV": {"rev-vdW-DF2": 1.05, "r²SCAN+rVV10": 1.13, "optB88-vdW": 1.09, "RPBE": 1.41, "range": "0.36 eV, 31% of their mean size (0.08 eV without RPBE)", "signs": "agree"}, "rates": {"about": "By transition-state theory, at kT/h over the highest in free energy of the top and the two sides, with no tunnelling, diffusion or count of equivalent paths. Where two fragments meet, a constant is per site, and is to be multiplied by both coverages. The adsorbate's atoms vibrate harmonically on a rigid slab, with imaginary modes and those under 50 cm⁻¹ raised to that, which understates the entropy of what is loosely bound.", "°C": [200, 300, 400], "forward": {"rev-vdW-DF2_zero_point_change_to_the_top_eV": -0.03, "rev-vdW-DF2_prefactor_over_the_top_at_300_°C_per_s": "2.9e+12", "log10_rate_constant_per_s": {"rev-vdW-DF2": [-1.4, 1.1, 2.8], "r²SCAN+rVV10": [-3.0, -0.3, 1.7], "optB88-vdW": [-1.0, 1.4, 3.0], "RPBE": [-4.2, -1.3, 0.8], "range": [3.2, 2.7, 2.2], "range_without_RPBE": [2.0, 1.7, 1.3]}}, "backward": {"rev-vdW-DF2_zero_point_change_to_the_top_eV": -0.01, "rev-vdW-DF2_prefactor_over_the_top_at_300_°C_per_s": "6.0e+12", "log10_rate_constant_per_s": {"rev-vdW-DF2": [9.9, 10.4, 10.8], "r²SCAN+rVV10": [9.2, 9.8, 10.3], "optB88-vdW": [10.6, 11.0, 11.3], "RPBE": [10.9, 11.3, 11.5], "range": [1.7, 1.5, 1.2], "range_without_RPBE": [1.4, 1.2, 1.0]}}, "from_the_gas": {"about": "Of an ideal gas that is trapped at every collision, and then either leaves or takes this step, on 15 sites a nm².", "collisions_per_site_and_s_at_10_Pa": [10000.0, 9100.0, 8400.0], "log10_chance_per_collision": {"rev-vdW-DF2": [0.0, 0.0, 0.0], "r²SCAN+rVV10": [0.0, 0.0, 0.0], "optB88-vdW": [0.0, 0.0, 0.0], "RPBE": [0.0, 0.0, 0.0], "range": [0.0, 0.0, 0.0], "range_without_RPBE": [0.0, 0.0, 0.0]}}}, "in_rev-vdW-DF2": {"apart": {"AlH2Cl*": "Al to 3 Ir; H to 1 Ir (×2)", "AlH2*": "Al to 3 Ir; H to 1 Ir", "Cl*": "Cl to 3 Ir"}, "along_the_path": {"before": {"eV_against_the_top_on_the_structures_mesh": -0.29, "parting_Al1–Cl2_Å": 2.28, "bonded": "Al to 3 Ir; Cl to 1 Ir; H to 1 Ir"}, "top": {"eV_against_the_top_on_the_structures_mesh": 0.0, "parting_Al1–Cl2_Å": 3.76, "bonded": "Al to 3 Ir; Cl to 1 Ir; H to 1 Ir"}, "after": {"eV_against_the_top_on_the_structures_mesh": -0.25, "parting_Al1–Cl2_Å": 4.35, "bonded": "Al to 3 Ir; Cl to 3 Ir; H to 1 Ir"}}, "at_the_top": {"bonds_to_the_slab_Å": {"Al1–Ir(s)": [2.5, 2.5, 2.54], "Cl2–Ir(s)": [2.34], "H3–Ir(s)": [1.63]}, "own_bonds_Å": {"Al1–H4": 1.58}, "bader_charge_e": 0.83, "bader_charges_e": {"Al1": 2.06, "Cl2": -0.39, "H3": -0.18, "H4": -0.66}, "work_function_eV": {"clean": 5.75, "with_it": 5.74}, "d_band_centre_of_the_bonded_atoms_when_clean_eV": -2.13, "largest_move_of_a_slab_atom_Å": 0.14, "wavenumbers_cm-1": "39i 50 151 163 276 341 408 431 449 635 1908 2002", "structure_Å": "Al1 0.00 0.00 1.97; Cl2 -3.38 1.60 2.34; H3 -1.77 -1.05 1.72; H4 0.06 0.03 3.55; Ir(s) 1.33 -0.88 0.04; Ir(s) -0.08 1.57 0.03; Ir(s) -1.49 -0.89 0.12; Ir(s) -2.84 1.54 0.06"}}, "notes": ["No barrier was sought between the gas and its adsorbed state."], "doubts": ["Some of these results are doubtful; see the notes after them."], "notes_on_the_results": {"doubts": ["AlH2Cl* is 1.02 eV higher in rev-vdW-DF2 in the lowest pose found with no bond past the usual limit.", "AlH2* is 0.24 eV higher in rev-vdW-DF2 in the lowest pose found with no bond past the usual limit."]}, "run_times": ["a search for a fragment's poses with the learned potential PET-MAD (100 atoms): 375 s on 16 vCPUs (AMD EPYC).", "a search for a step's saddles with the learned potential PET-MAD, 2 runs (100 atoms): 1,555 to 1,949 s each on 16 vCPUs (AMD EPYC, Intel Xeon).", "rev-vdW-DF2 search for a saddle and its ends in our DFT code, with the learned potential PET-MAD choosing the steps, 4 runs (100 atoms): 547 to 2,306 s each on 16 vCPUs (AMD EPYC, Intel Xeon).", "rev-vdW-DF2 relaxation of a slab in our DFT code (96 atoms): 58 s on 16 vCPUs (AMD EPYC).", "rev-vdW-DF2 single point on a slab in our DFT code, with a search for lower electronic states, 3 runs (96 to 100 atoms): 30 to 467 s each on 16 vCPUs (AMD EPYC).", "r²SCAN+rVV10 single point on a slab in our DFT code, with a search for lower electronic states, 2 runs (96 to 100 atoms): 206 to 249 s each on 16 vCPUs (AMD EPYC).", "optB88-vdW single point on a slab in our DFT code, with a search for lower electronic states, 2 runs (96 to 100 atoms): 52 to 188 s each on 16 vCPUs (AMD EPYC, Intel Xeon).", "RPBE single point on a slab in our DFT code, with a search for lower electronic states, 2 runs (96 to 100 atoms): 39 to 81 s each on 16 vCPUs (AMD EPYC).", "searches for saddles and their ends with a learned potential, and not DFT (100 atoms): 16 s on one shared H100.", "rev-vdW-DF2 force constants of an adsorbate by finite differences in our DFT code (100 atoms): 1,304 s on 16 vCPUs (Intel Xeon)."]}